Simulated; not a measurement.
{"formula": "Zr3TaV8", "space_group": "R3m", "property": "orbital make-up of the electronic states", "method": {"name": "r²SCAN, with Löwdin's projections of the states", "program": "our DFT code", "known_error": "In our tests on 61 crystals, our DFT code and VASP agreed within 0.05 eV on a centre and 1 point on a share nine times in ten, but another choice of orbitals often changes a share by 10 to 60% of itself, and typically moves a centre by 0.1 eV, or by 0.3 for an early metal's d and 0.7 for a metal's p."}, "notes": ["Our DFT code projects the states on free atoms' orbitals, made orthogonal by Löwdin's method, and our own script averages over energy, so counts and shares are approximate.", "A shell's centre is the mean energy of the middle 80% of its filled states, over all its element's atoms, and its marks are the means around their 10% and 90% points. Its count includes its share of the bonds, so a formally empty shell has one too.", "Energies are from the Fermi level, and states are counted down to −17 eV. A shell may have gaps between its marks, so its centre is a mean and needn't be a level. Weight in a distant band can pull a mark far out, and the centre too.", "Densities of states are of both spins, and are converged to about 5%, except beside narrow peaks and in dips. Those at the Fermi level are averaged over about 0.1 eV, so beside a steep edge they take in its tail.", "The rest of the states lies in shells that aren't named, such as most elements' outer s, or in no orbital, as between the atoms. Most metals' empty p shells aren't projected on, so their neighbours' counts and shares take in part of that weight.", "These states are calculated without spin–orbit coupling, which would split Ta 5d.", "The remaining notes are on the crystal's structure and ground state.", "r²SCAN can give a metal moments that are too large, or that the real one lacks, and can choose the wrong order."], "caution": "The crystal's structure or ground state is in some doubt; see the notes after the results.", "values": {"filled_shells": {"Zr 4d": {"electrons_per_atom": 3.2, "centre_eV": -1.24, "lower_mark_eV": -3.0, "upper_mark_eV": -0.2}, "Ta 5d": {"electrons_per_atom": 4.0, "centre_eV": -1.34, "lower_mark_eV": -2.9, "upper_mark_eV": -0.3}, "V 3d": {"electrons_per_atom": 4.0, "centre_eV": -1.13, "lower_mark_eV": -2.6, "upper_mark_eV": -0.2}}, "states_at_the_fermi_level_per_eV_per_atom": 1.51, "mean_states_per_eV_per_atom_in_ranges_from_the_fermi_level": {"−1.5 to 0 eV": 1.89, "−0.3 to 0 eV": 1.9, "0 to 0.3 eV": 1.2, "0 to 1.5 eV": 0.78}, "shares_at_the_fermi_level_percent": {"V 3d": 56, "Zr 4d": 21, "Ta 5d": 6, "the rest": 17}, "states_at_the_fermi_level_per_eV_per_atom_of_its_element": {"Zr 4d": 1.28, "Ta 5d": 1.05, "V 3d": 1.28}}, "structure": {"cell": {"a": 5.177, "c": 25.469}, "sites": [["Zr", "3a", 0, 0, 0], ["Zr", "3a", 0, 0, 0.1253], ["Zr", "3a", 0, 0, 0.5034], ["Ta", "3a", 0, 0, 0.6263], ["V", "3a", 0, 0, 0.3137], ["V", "3a", 0, 0, 0.8144], ["V", "9b", 0.1649, 0.8351, 0.9], ["V", "9b", 0.1693, 0.8307, 0.3938]], "relaxed_in": "r²SCAN", "starting_structure": "a calculated one from the Alexandria database"}, "ground_state": {"method": "r²SCAN", "program": "our DFT code", "energy_above_hull_meV_per_atom": 73, "magnetic_order": "ferrimagnetic", "kind_of_order_is_decided_in_this_method": false}, "notes_on_the_results": {"notes": ["Within 1.5 eV of the Fermi level the density of states, per eV and atom and averaged over about 0.1 eV, is highest (2.42) at −0.45 eV. It stays above half of that from −1.38 to +0.13 eV. Within 1.5 eV of the Fermi level it is lowest (0.32) at +0.60 eV.", "The remaining notes are on the crystal's structure and ground state.", "The magnetic order is undecided, since the lowest states are too close to rank with confidence."]}, "run_times": {"this_property": ["Our DFT code, r²SCAN single point with density of states (12 atoms, 8×8×8 k-mesh, 15×15×15 k-mesh for the density of states, spin-polarised): 3.5 min on 16 vCPUs (AMD EPYC)."]}}